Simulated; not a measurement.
{"formula": "BaAl2O4", "space_group": "P6_322", "property": "spontaneous polarisation and its reversal", "method": {"name": "the symmetry of the structure as r²SCAN relaxed it, within 0.03 Å", "program": "dft", "known_error": "A shallow polar well can be lost in this method, as that of SbSI, a real ferroelectric, was in our tests."}, "notes": ["The remaining notes are on the crystal's structure and ground state.", "The gap in r²SCAN is typically 20 to 30% too narrow, by our tests."], "values": {"spontaneous_polarisation_μC_per_cm2": 0}, "structure": {"cell": {"a": 5.204, "c": 8.895}, "sites": [["Ba", "2b", 0, 0, 0.25], ["Al", "4f", "1/3", "2/3", 0.0541], ["O", "2c", "1/3", "2/3", 0.25], ["O", "6g", 0.6464, 0, 0]], "relaxed_in": "r²SCAN", "starting_structure": "a calculated one from the Materials Project"}, "ground_state": {"method": "r²SCAN", "program": "dft", "energy_above_hull_meV_per_atom": 0, "magnetic_order": "none"}, "notes_on_the_results": {"notes": ["The polar starting structure relaxes into one that isn't polar, and so has nothing to reverse.", "The remaining notes are on the crystal's structure and ground state.", "The crystal's relaxation began in space group C2 with 14 atoms in the primitive cell, and ended within 0.03 Å of the higher symmetry of space group P6_322."]}}